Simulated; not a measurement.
{"formula": "Y4CS2", "space_group": "Cmmm", "property": "surface energy and work function", "of": {"face": "(0 1 0)", "termination": "half a plane of Y2C, with Y at 2.48 Å beneath it as cut"}, "method": {"name": "r²SCAN on a slab", "program": "dft", "known_error": "In our r²SCAN tests, work functions were 0.2 eV too low on average and up to 0.7 (37 faces of 16 crystals), and five elements' mean surface energies within 21% of measurement; compounds' are untested."}, "notes": ["The surface stress is rough: in our test on one face of a metal, it went from 0.8 to 1.9 N/m with the mesh and the thickness.", "The cut leaves half of one plane on each side, and a face that ends in a whole plane can have very different values.", "The cut breaks 13.7 Y–Y (3.56 Å), 6.8 Y–S (2.72 Å) and 3.4 Y–C (2.48 Å) bonds per nm², for the two new faces together.", "The slab is bare and stoichiometric. A learned potential (PET-OMat) chose its cut and starting positions, from which r²SCAN relaxed it. A reconstruction may have been missed, and no other thickness was tried."], "structure": {"cell": {"a": 7.733, "b": 10.85, "c": 3.787}, "sites": [["Y", "4g", 0.2792, 0, 0], ["Y", "4j", 0, 0.271, 0.5], ["C", "2c", 0.5, 0, 0.5], ["S", "4e", 0.25, 0.25, 0]], "relaxed_in": "r²SCAN", "starting_structure": "a calculated one from the Alexandria database", "slab": {"atoms": 42, "thickness_A": 16.3, "surface_cell": {"a": 3.79, "b": 15.47, "gamma": 90.0}}}, "values": {"surface_energy_J_per_m2": 1.15, "work_function_eV": 2.77, "tensile_surface_stress_averaged_over_directions_N_per_m": 0.5, "outer_atoms_move_out_from_slab_middle_A": {"Y": -0.1, "C": -0.24}}, "ground_state": {"method": "r²SCAN", "program": "dft", "energy_above_hull_meV_per_atom": 46, "magnetic_order": "none"}, "notes_on_the_results": {"notes": ["Another cut of this face gives 0.87 J/m², as the mean of its two sides."]}, "run_times": {"this_property": ["The learned potential PET-OMat, first guess at the structure, which DFT may not use (7 atoms): 12 s on 4 vCPUs (AMD EPYC).", "The learned potential PET-OMat, screening and relaxations of candidate slabs, 3 runs (at most 112 atoms): from 36 s (1 face) to 2.7 min (13 faces) on 16 vCPUs, summing to 4.2 min.", "r²SCAN relaxation in a fixed cell, 5 runs (cell with vacuum, 5 steps): from 28 s (28 atoms, 25 k-points) to 75 s (42 atoms, 30 k-points) on 16 vCPUs (Intel Xeon), summing to 3.6 min.", "r²SCAN single point, 10 runs: from 7 s (7 atoms, 1,260 k-points) to 1.9 min (42 atoms, 60 k-points, cell with vacuum) on 16 vCPUs, summing to 6.1 min.", "Together these used 3.7 vCPU-hours.", "These runs were for 5 cuts of its faces together."]}}